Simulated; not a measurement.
{"formula": "LiNbFeGe", "space_group": "F-43m", "property": "relaxed structure and formation energy", "method": {"name": "r²SCAN", "program": "dft", "known_error": "On alloys and other crystals with few anions or none in our tests, it missed measured formation enthalpies by 0.05 eV per atom and volumes by 1.5% on average. Its competing phases and elements may have used any of our builds. Put on one zero, their energies agreed within 0.13 meV per atom in nine of ten, but about one magnetic run in fifty ended in another state."}, "notes": ["A learned potential took the relaxation's first steps, and DFT finished it. No distortion of lower symmetry was looked for, except any that an order of spins or orbitals brings, so the crystal may be unstable against one.", "The hull is built from a list of measured and predicted phases of these elements, in the same method. Most of those were relaxed by a learned potential and then loosely by DFT, which in a few left the potential's cell as it was.", "In our tests the cohesive energies of 22 transition metals missed by 0.4 eV per atom on average, and a compound carries its elements' errors in proportion.", "Our list of phases has no other structure of this formula, so none was compared.", "r²SCAN puts the magnetic metals Cr, Fe and Co too low in energy beside many of their compounds, so one that has been made can seem unstable, most of all where that element is among its competing phases. In our tests, the formation energies of CoSb, Co₂P, Zr₂Co, HfCo₂, FeGe, FeSi and Cr₃Si lay about 0.1 to 0.2 eV per atom above measured ones, but those of Pt's alloys with Cr or Fe (CrPt₃, FePt, FePt₃ and Fe₃Pt) lay about as far below.", "In an intermetallic compound, boride, carbide or silicide of a transition metal, the gap in r²SCAN can be too wide as well as too narrow."], "structure": {"cell": {"a": 5.865}, "sites": [["Li", "4a", 0, 0, 0], ["Nb", "4c", 0.25, 0.25, 0.25], ["Fe", "4b", 0.5, 0.5, 0.5], ["Ge", "4d", 0.75, 0.75, 0.75]], "relaxed_in": "r²SCAN", "before_relaxation": {"source": "a calculated one from the Open Quantum Materials Database", "space_group": "F-43m", "cell": {"a": 5.908}, "sites": [["Li", "4a", 0, 0, 0], ["Nb", "4c", 0.25, 0.25, 0.25], ["Fe", "4b", 0.5, 0.5, 0.5], ["Ge", "4d", 0.75, 0.75, 0.75]]}}, "values": {"formation_energy_eV_per_atom": -0.227, "energy_above_hull_meV_per_atom": 132, "cohesive_energy_eV_per_atom": 4.37, "band_gap_eV": 0.86, "gap_is_direct": false, "least_direct_gap_eV": 1.56, "density_g_per_cm3": 7.52, "volume_Å3_per_atom": 12.61, "magnetic_order": "none", "dimensions_of_bonding": 3, "is_polar": false, "nearest_neighbours_Å": {"Fe–Ge": 2.54, "Li–Nb": 2.54, "Nb–Fe": 2.54}, "neighbours": {"Li": "4 Nb at 2.54 Å, 4 Ge at 2.54 Å and 6 Fe at 2.93 Å", "Nb": "4 Fe at 2.54 Å, 4 Li at 2.54 Å and 6 Ge at 2.93 Å", "Fe": "4 Nb at 2.54 Å, 4 Ge at 2.54 Å and 6 Li at 2.93 Å", "Ge": "4 Fe at 2.54 Å, 4 Li at 2.54 Å and 6 Nb at 2.93 Å"}, "lowest_mixture_of_other_formulas": [{"formula": "Nb5Ge3", "space_group": "I4/mcm", "share_of_atoms": 0.4, "formation_energy_eV_per_atom": -0.555, "structure_is_from": "Alexandria"}, {"formula": "Li13Ge5", "space_group": "P-3m1", "share_of_atoms": 0.346, "formation_energy_eV_per_atom": -0.39, "structure_is_by_analogy": true}, {"formula": "Fe", "share_of_atoms": 0.192}, {"formula": "Fe15Ge", "space_group": "Cmmm", "share_of_atoms": 0.061, "formation_energy_eV_per_atom": -0.034, "structure_is_by_analogy": true}], "energy_above_that_mixture_meV_per_atom": 132}, "notes_on_the_results": {"notes": ["The formation energy is relative to bcc Li, bcc Nb, ferromagnetic bcc Fe and diamond Ge.", "No moments survive from a start with parallel spins.", "The band gap is indirect, from L to X. The least direct gap lies at X."]}, "run_times": {"relaxation_and_ground_state": ["The learned potential PET-OMat, first guess at the structure, which DFT may not use (4 atoms): 9 s on 4 vCPUs (AMD EPYC).", "r²SCAN single point, 2 runs (4 atoms): 7 s (6×6×6 k-mesh, spin-polarised) and 9 s (9×9×9 k-mesh) on 4 vCPUs (Intel Xeon).", "r²SCAN relaxation (4 atoms, 7×7×7 k-mesh, 4 steps): 8 s on 4 vCPUs (Intel Xeon).", "r²SCAN single point with band energies, 2 runs (4 atoms, 6×6×6 k-mesh): 4 s (bands at 7 k-points) and 9 s (bands at 47 k-points) on 4 vCPUs (Intel Xeon).", "Together these used 3.1 vCPU-minutes."]}}